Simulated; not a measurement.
{"title": "Ligand's decomposition on a metal, on bare W(110): first Me is adsorbed alone; and in this step it breaks at its C–H bond", "sort": "ligand's decomposition on a metal", "process": "Steps of this sort occur in chemical vapour and atomic layer deposition. These molecules and this surface are one of many combinations that were calculated for comparison, and need not be a working process.", "equation": "Me* → CH₂* + H*", "notation": "A star marks what is bound to the surface.", "surface": "bare W(110), carrying the product of CH₄ → Me* + H", "molecules": ["CH₄, methane"], "series": [{"series": "on several surfaces: first Me is adsorbed alone; and in this step it breaks at its C–H bond", "what_changes": "the surface", "here": "bare W(110)"}, {"series": "on bare W(110): first L is adsorbed alone; and in this step it breaks at its C–H bond", "what_changes": "the ligand L", "here": "Me"}], "method": {"slab": "The slab was cut from the bulk crystal, with 4 atomic layers. The lowest 2 are held at the bulk's places. The cell has r²SCAN+rVV10's own lattice constants. For this record DFT relaxed all but the 32 held atoms of the slab's 68 (W₆₄CH₃), in a periodic cell of 10.95 by 10.95 Å at 109° (1.13 nm²) that is 22.5 Å high.", "dft": "Plane-wave PAW DFT in our DFT code, with a cutoff of 510 eV (around which the plane waves fade out), a 3×3 mesh of k-points centred on Γ, Gaussian smearing of 0.2 eV and a dipole correction. Structures were converged on r²SCAN+rVV10's own forces, to 0.03 eV/Å unless a doubt says otherwise, by our optimiser, in which a learned potential only chooses the next point. Each energy is then a single point with a search for lower electronic states, magnetic ones included. The values in rev-vdW-DF2 and RPBE are such single points on r²SCAN+rVV10's structures, and not those methods' own minima or saddles. RPBE has no dispersion term, so can put a state that dispersion binds, as it does a large adsorbed molecule, far too high.", "search": "Paths were searched with the potential PET-MAD (PET-MAD-S 1.6, learned from r²SCAN without spin), with D3(BJ) added. From 9 choices of reacting atoms it relaxed 204 poses with the bonds half made, tried to climb from 20 of them to saddles, and drove the bonds from 20 other starts, and found 31 paths, repeats included. A second learned potential made 138 further searches for saddles. The path that is given began as the second potential's proposal. 6 of the lowest paths were then tried in DFT. The record gives one that runs downhill from the gas if there is one, and otherwise the lowest, preferring those without side reactions. Each saddle has a negative curvature in DFT, and was followed down on both sides. A lower path, or another reaction altogether, may exist.", "zero_point_terms": "They are harmonic, from the vibrations of 7 atoms at and around the reacting bonds, with all the others held. Each is for r²SCAN+rVV10's own states, and needn't suit a method whose value is between others.", "warnings": "The optimiser's points go through the program's interface for dynamics, which can warn of a trajectory's energy whenever the search jumps to an unrelated structure. A real change of electronic state at a given structure shows against its single point, and is then listed as a doubt."}, "known_errors": ["This sort of step passed our check against measurements. Against 3 measured barriers to breaking a C–H bond of an alkyl or of formate, on Cu and Al, with zero-point terms added, r²SCAN+rVV10 was off by 0.17 eV on average (16% of their mean size), and too low in each. On the same structures the error was 0.20 eV (19%) in rev-vdW-DF2, 0.23 eV (22%) in RPBE. Of 2 differences over 0.3 eV between those cases, r²SCAN+rVV10 had the right sign in 2, and was off by 0.21 eV (30%) on average. One reference rests on a desorption peak with an assumed prefactor, and no other bond or metal was checked.", "In 97 random steps of this kind, searched with one potential, a second search with twice the tries found a path more than 0.1 eV lower, or one with no barrier, in 16, where barriers averaged 0.9 eV. Three slower ones hadn't ended, and neither search can find a mechanism that wasn't among its routes.", "On our structures, mostly of non-metals, VASP's single points repeated 133 of r²SCAN+rVV10's barriers to 0.008 eV on average (1% of their mean size), and 159 reaction energies to 0.012 eV (1%). A finer k-mesh moved such values by under 0.01 eV on average (under 1%), and by 0.17 eV at most.", "Energies are electronic ones, extrapolated to no smearing, with no zero-point, thermal or entropy terms and no spin–orbit coupling. They hold for this slab and coverage, and the slab's size wasn't varied for this case."], "reacting_bonds": {"site_and_mechanism": "with the ligand's H brought to a W atom bonded to one C and ten W (as the search began, since a pair that it drew together doesn't meet on the path)", "bonds_to_break": ["C65–H68"], "pairs_that_the_search_drew_together": ["H68–W53"], "bonds_free_to_break_or_stay": ["C65–W49", "C65–W52", "C65–W53"]}, "outcome": "One saddle was found on the path.", "values": [{"quantity": "barrier", "definition": "The energy of the saddle less that of the surface before the step.", "eV": {"r²SCAN+rVV10": 0.59, "rev-vdW-DF2": 0.57, "RPBE": 0.6}, "agreement": "The slab's 2 methods with dispersion span 0.02 eV, or 3% of r²SCAN+rVV10's value.", "zero_point_term_to_add_eV": {"r²SCAN+rVV10": -0.15}}, {"quantity": "reverse barrier", "definition": "The energy of the saddle less that of the path's end.", "eV": {"r²SCAN+rVV10": 0.95, "rev-vdW-DF2": 0.87, "RPBE": 0.85}, "agreement": "The slab's 2 methods with dispersion span 0.08 eV, or 8% of r²SCAN+rVV10's value.", "zero_point_term_to_add_eV": {"r²SCAN+rVV10": -0.02}}, {"quantity": "reaction energy", "definition": "The energy of the path's end less that of the surface before the step. It's negative where the step releases energy. The product is the minimum in which this path ends, and may not be the lowest.", "eV": {"r²SCAN+rVV10": -0.37, "rev-vdW-DF2": -0.29, "RPBE": -0.25}, "agreement": "The slab's 2 methods with dispersion agree on the sign, and span 0.08 eV, or 22% of r²SCAN+rVV10's value. RPBE, without dispersion, has the same sign as r²SCAN+rVV10.", "zero_point_term_to_add_eV": {"r²SCAN+rVV10": -0.13}}, {"quantity": "reaction energy to the lowest product found", "definition": "The same equation's energy, to the lowest product of a separate search over sites and conformers, which a learned potential proposed and DFT relaxed. No path to that product was calculated. This case's series take this value. Its route or site, before it relaxed: with the ligand's H brought to a W atom bonded to one C and ten W. In it C65 is bonded to H67, H68, W53, W52 and W49; H66 is bonded to W54, W50 and W55.", "eV": {"r²SCAN+rVV10": -0.52, "rev-vdW-DF2": -0.4, "RPBE": -0.37}, "agreement": "The slab's 2 methods with dispersion agree on the sign, and span 0.12 eV, or 23% of r²SCAN+rVV10's value. RPBE, without dispersion, has the same sign as r²SCAN+rVV10."}], "rate_constants": {"about": "log₁₀ of rates in s⁻¹ over one saddle at one site, by harmonic transition-state theory. Each takes its method's energies, and r²SCAN+rVV10's quantum vibrations of the atoms that the zero-point terms cover, with those under 50 cm⁻¹ raised to that. The spread is that of the methods with dispersion. It isn't the whole error, since tunnelling, other paths, anharmonic motion and the other atoms' entropy are left out. None is given where a barrier is too low for the theory, or from a molecule that the method binds by under 3kT. They haven't been checked against measurements, and aren't rates of growth or etching.", "tables": [{"of": "From the surface before the step over the saddle.", "rates": [{"celsius": 100, "log10_per_second": {"r²SCAN+rVV10": 7.0, "rev-vdW-DF2": 7.1, "RPBE": 6.8}, "spread_in_decades": 0.1}, {"celsius": 200, "log10_per_second": {"r²SCAN+rVV10": 8.3, "rev-vdW-DF2": 8.5, "RPBE": 8.2}, "spread_in_decades": 0.2}, {"celsius": 300, "log10_per_second": {"r²SCAN+rVV10": 9.2, "rev-vdW-DF2": 9.3, "RPBE": 9.1}, "spread_in_decades": 0.1}, {"celsius": 400, "log10_per_second": {"r²SCAN+rVV10": 9.9, "rev-vdW-DF2": 9.9, "RPBE": 9.8}, "spread_in_decades": 0.0}]}, {"of": "Backwards from the path's end over the saddle.", "rates": [{"celsius": 100, "log10_per_second": {"r²SCAN+rVV10": 0.2, "rev-vdW-DF2": 1.4, "RPBE": 1.6}, "spread_in_decades": 1.2}, {"celsius": 200, "log10_per_second": {"r²SCAN+rVV10": 2.9, "rev-vdW-DF2": 3.9, "RPBE": 4.1}, "spread_in_decades": 1.0}, {"celsius": 300, "log10_per_second": {"r²SCAN+rVV10": 4.7, "rev-vdW-DF2": 5.5, "RPBE": 5.7}, "spread_in_decades": 0.8}, {"celsius": 400, "log10_per_second": {"r²SCAN+rVV10": 6.0, "rev-vdW-DF2": 6.7, "RPBE": 6.8}, "spread_in_decades": 0.7}]}]}, "states": {"about": "All of these are r²SCAN+rVV10's, unless a key names another method. An atom's number is its place in the cell, and a bonded neighbour is any atom within about 1.3 times the sum of the covalent radii, which at a saddle can be a mere contact. Energies count from the surface before the step, with any arriving gas far away. An imaginary wavenumber is from DFT's curvature along a direction that the optimiser's model gave, so its size is a lower limit. Stiff vibrations are the harmonic ones above 1300 cm⁻¹, of the atoms around the reacting bonds alone. A d band's centre is taken from 10 eV below the Fermi level to 5 eV above. The dipole is the whole cell's, and is positive where its positive end is on top.", "in_order": [{"state": "the surface before the step", "is": "a minimum", "energy_eV": 0.0, "lengths_Å": {"C65–H68": 1.12, "H68–W53": 3.23, "C65–W49": 2.27, "C65–W52": 2.42, "C65–W53": 2.42}, "stiff_vibrations_per_cm": [1310, 1328, 2697, 2717, 2849], "bonded_neighbours_Å": {"W49": "C65 2.27, 10 W at 2.69 to 3.16", "W52": "C65 2.42, 10 W at 2.69 to 3.16", "W53": "C65 2.42, 10 W at 2.69 to 3.16", "C65": "H66 1.11, H67 1.12, H68 1.12, W49 2.27, W53 2.42, W52 2.42", "H68": "C65 1.12"}, "bader_charges_e": {"W49": 0.21, "W52": 0.12, "W53": 0.12, "C65": -0.6, "H68": 0.0}, "work_function_eV": 4.65, "d_band_centres_from_the_fermi_level_eV": {"W49": -0.33, "W52": -0.35, "W53": -0.35}, "dipole_e_Å": 0.27}, {"state": "the path's start", "is": "a minimum", "energy_eV": 0.0, "lengths_Å": {"C65–H68": 1.13, "H68–W53": 3.22, "C65–W49": 2.27, "C65–W52": 2.42, "C65–W53": 2.43}}, {"state": "the saddle", "is": "a saddle", "energy_eV": 0.59, "lengths_Å": {"C65–H68": 1.57, "H68–W53": 2.97, "C65–W49": 2.18, "C65–W52": 2.34, "C65–W53": 2.32}, "imaginary_wavenumber_per_cm": 1106, "stiff_vibrations_per_cm": [1425, 1679, 2506, 3048], "bonded_neighbours_Å": {"W49": "C65 2.18, 10 W at 2.72 to 3.17", "W52": "H68 1.82, C65 2.34, 10 W at 2.71 to 3.18", "W53": "H67 2.07, C65 2.32, 10 W at 2.70 to 3.18", "C65": "H66 1.10, H67 1.14, W49 2.18, W53 2.32, W52 2.34", "H68": "W52 1.82"}, "bader_charges_e": {"W49": 0.28, "W52": 0.23, "W53": 0.14, "C65": -0.73, "H68": -0.2}, "work_function_eV": 4.69, "dipole_e_Å": 0.24, "other_bonds_since_the_reactants": "W52–H68 formed"}, {"state": "the path's end", "is": "a minimum", "energy_eV": -0.37, "lengths_Å": {"C65–H68": 2.81, "H68–W53": 3.75, "C65–W49": 2.16, "C65–W52": 2.24, "C65–W53": 2.25}, "stiff_vibrations_per_cm": [1450, 2403, 3048], "bonded_neighbours_Å": {"W49": "C65 2.16, 10 W at 2.70 to 3.17", "W52": "H68 1.91, C65 2.24, 10 W at 2.73 to 3.18", "W53": "H67 2.01, C65 2.25, 10 W at 2.70 to 3.18", "C65": "H66 1.10, H67 1.15, W49 2.16, W52 2.24, W53 2.25", "H68": "W52 1.91, W51 1.97, W56 2.10"}, "bader_charges_e": {"W49": 0.31, "W52": 0.4, "W53": 0.2, "C65": -0.9, "H68": -0.48}, "work_function_eV": 4.74, "dipole_e_Å": 0.21, "other_bonds_since_the_reactants": "W51–H68 and W56–H68 formed"}]}, "structures": {"about": "Positions in Å of the reacting groups and the atoms that hold them, with the vacuum along +z. The slab is periodic in its plane, so two bonded atoms may be printed a cell apart. The minima and saddles are r²SCAN+rVV10's.", "the path's start": "W49 3.63 5.18 12.66; W51 5.48 0.02 12.64; W52 4.59 2.59 12.68; W53 6.39 5.14 12.68; W56 7.35 2.55 12.63; C65 4.86 4.31 14.36; H66 4.08 4.86 14.94; H67 5.83 4.70 14.77; H68 4.81 3.26 14.76", "the saddle": "W49 3.66 5.17 12.70; W51 5.49 0.00 12.65; W52 4.57 2.58 12.68; W53 6.40 5.18 12.66; W56 7.34 2.53 12.66; C65 4.95 4.29 14.23; H66 4.38 4.33 15.16; H67 5.99 4.59 14.59; H68 5.51 2.82 14.23", "the path's end": "W49 3.65 5.18 12.69; W51 5.49 -0.01 12.66; W52 4.55 2.56 12.70; W53 6.38 5.16 12.69; W56 7.37 2.53 12.66; C65 4.94 4.24 14.13; H66 4.42 4.14 15.09; H67 6.00 4.47 14.53; H68 5.83 1.61 13.75"}, "run_times": ["search for the lowest product with the learned potential PET-MAD and D3(BJ), 2 runs (68 to 69 atoms): 142 to 186 s each on 16 vCPUs (AMD EPYC, Intel Xeon).", "first guesses at the step's saddles with the learned potential PET-MAD and D3(BJ), 2 runs (68 to 69 atoms): 123 to 218 s each on 16 vCPUs (AMD EPYC, Intel Xeon).", "relaxations with a learned potential, and not DFT, 2 runs (68 atoms): 22 to 30 s each on one shared H100.", "checks of the proposed structures with the learned potential PET-MAD and D3(BJ), 3 runs (68 to 69 atoms): 11 to 42 s each on 8 vCPUs (AMD EPYC).", "r²SCAN+rVV10 relaxation in our DFT code, with the learned potential PET-MAD choosing the steps, 9 runs (64 to 68 atoms): 97 to 368 s each on 16 vCPUs (AMD EPYC, Intel Xeon).", "r²SCAN+rVV10 single point in our DFT code, with a search for lower electronic states, 12 runs (64 to 68 atoms): 438 to 1,142 s each on 16 vCPUs (AMD EPYC, Intel Xeon, Intel Xeon 6975P-C).", "r²SCAN+rVV10 relaxation of a molecule in our DFT code, with the learned potential PET-MAD choosing the steps (5 atoms): 12 s on 8 vCPUs (AMD EPYC).", "r²SCAN+rVV10 single point of a molecule in our DFT code, with a search for lower electronic states (5 atoms): 13 s on 8 vCPUs (AMD EPYC).", "search for the step's paths with the learned potential PET-MAD and D3(BJ) (68 atoms): 1,390 s on 16 vCPUs (AMD EPYC).", "searches for saddles and their ends with a learned potential, and not DFT, 3 runs (68 atoms): 6 to 48 s each on one shared H100.", "turning groups about their bonds, with no energies: 3 s on 4 vCPUs (AMD EPYC).", "r²SCAN+rVV10 search for saddles and their ends in our DFT code, with the learned potential PET-MAD choosing the steps (68 atoms): 2,876 s on 16 vCPUs (Intel Xeon).", "rev-vdW-DF2 single point in our DFT code, with a search for lower electronic states, 2 runs (68 atoms): 194 to 351 s each on 16 vCPUs (AMD EPYC, Intel Xeon).", "RPBE single point in our DFT code, with a search for lower electronic states, 2 runs (68 atoms): 320 to 474 s each on 16 vCPUs (AMD EPYC, Intel Xeon).", "rev-vdW-DF2 single points on 2 structures in our DFT code, with a search for lower electronic states (68 atoms): 1,221 s on 16 vCPUs (Intel Xeon).", "RPBE single points on 2 structures in our DFT code, with a search for lower electronic states (68 atoms): 512 s on 16 vCPUs (AMD EPYC).", "r²SCAN+rVV10 force constants by finite differences in our DFT code, 3 runs (68 atoms): 1,086 to 2,996 s each on 16 vCPUs (AMD EPYC, Intel Xeon)."]}